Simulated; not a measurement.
{"formula": "ZrGe2F8", "space_group": "C2/m", "property": "spin–orbit splittings at the band edges", "method": {"name": "r²SCAN with spin–orbit coupling", "program": "dft", "known_error": "In our tests on 11 semiconductors with no atom heavier than tellurium, r²SCAN's split-off energies were typically 5% under the measured ones (in Carrier and Wei, arXiv:cond-mat/0403409), while its gaps are usually too narrow, and its spin splittings have had only one test against measurement (Sakano et al., arXiv:1205.3005)."}, "notes": ["The bands, and so the gap, were made self-consistent with spin–orbit coupling, with no atom moved.", "The crystal has an inversion, which with time reversal keeps every level twofold, so no band's spins are split.", "Coordinates of k are in the reciprocal axes of the conventional cell.", "The remaining notes are on the crystal's structure and ground state.", "The gap of a halide in r²SCAN+rVV10 is typically 25 to 35% too narrow, by our tests."], "caution": "Some of these results are doubtful; see the notes after them.", "values": {"r²SCAN_gap_without_the_coupling_eV": 4.72, "r²SCAN_gap_with_the_coupling_eV": 4.71, "valence_top_at": "near k = (0.73, 0.01, −0.35)", "conduction_bottom_at": "zone-boundary point k = (0.5, 0.5, −0.5)", "valence_spin_splitting_meV": 0, "valence_spin_splitting_coefficient_α_eV_Å": 0, "conduction_spin_splitting_meV": 0, "conduction_spin_splitting_coefficient_α_eV_Å": 0}, "structure": {"cell": {"a": 9.225, "b": 7.263, "c": 5.099, "beta": 104.2}, "sites": [["Zr", "2a", 0, 0, 0], ["Ge", "4i", 0.3564, 0, 0.715], ["F", "4i", 0.1318, 0, 0.7325], ["F", "4i", 0.3838, 0, 0.0834], ["F", "8j", 0.1283, 0.1972, 0.2183]], "relaxed_in": "r²SCAN+rVV10", "starting_structure": "a calculated one from the Alexandria database"}, "ground_state": {"method": "r²SCAN+rVV10", "program": "dft", "energy_above_hull_meV_per_atom": 78, "magnetic_order": "none"}, "notes_on_the_results": {"notes": ["Without the coupling, the conduction edge at the zone-boundary point k = (0.5, 0.5, −0.5) has three levels within 300 meV. With it, the second pair of levels there lies 186 meV higher than the first, and the third 320 meV higher. The closest fit to one threefold level has a split-off energy of 95 meV, with the reverse of the coupling's sign in p orbitals. That doesn't count as a value, since unrelated levels can fit an energy so far under their spread by chance.", "Without the coupling, the valence edge isn't a threefold level that lies clear of the other bands, so it gets no split-off energy."]}, "run_times": {"this_property": ["r²SCAN single point, 2 runs (11 atoms): 7 s (60 k-points) and 20 s (256 k-points) on 4 vCPUs (AMD EPYC).", "r²SCAN single point with band energies (11 atoms, 60 k-points, bands at 118 k-points): 12 s on 16 vCPUs (Intel Xeon).", "r²SCAN single point with band energies (11 atoms, 60 k-points, bands at 88 k-points): 12 s on 4 vCPUs (AMD EPYC).", "r²SCAN+SOC single point with band energies (11 atoms, 60 k-points, with a search for the band edges over many further k-points): 11 s on 16 vCPUs (AMD EPYC).", "Together these used 8.7 vCPU-minutes."]}}